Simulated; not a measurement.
{"formula": "CaH2", "space_group": "Pnma", "property": "relaxed structure and ground state", "method": {"name": "B3LYP", "program": "dft", "in_general": "The crystal is relaxed with density functional theory in a plane-wave PAW code, using B3LYP, a hybrid functional that was fitted to molecules, with a fifth of exact exchange, with spin. DFT starts from a learned potential's guess (PET-MAD or PET-OMat) where that lies near the starting structure, and from the starting structure too where the guess goes far. A few collinear magnetic orders are tried wherever a moment survives, and the relaxation keeps the starting symmetry unless such an order lowers it. All this is at 0 K, for perfectly ordered crystals, without zero-point energy, spin–orbit coupling, a Hubbard U or long-range dispersion forces. Here r²SCAN relaxes each crystal first and searches its magnetic orders. B3LYP then relaxes it again on a coarser k-mesh, and its energy is corrected to the usual mesh by the change that r²SCAN shows between the two. In HSE06, where we tested it, that leaves an error of about 2 meV per atom in an insulator, and up to 20 in a metal. Where both functionals give a crystal no moments and a gap of over 0.15 eV, and r²SCAN shows that the coarser mesh displaces its structure, that is corrected in the same way."}, "structure": {"cell": {"a": 5.95, "b": 3.577, "c": 6.802}, "sites": [["Ca", "4c", 0.2392, 0.25, 0.1103], ["H", "4c", 0.3573, 0.25, 0.4271], ["H", "4c", 0.4738, 0.25, 0.8281]], "relaxed_in": "B3LYP", "starting_structure": "a measured one from the Crystallography Open Database", "before_relaxation": {"space_group": "Pnma", "cell": {"a": 5.97, "b": 3.602, "c": 6.834}, "sites": [["Ca", "4c", 0.2396, 0.25, 0.1099], ["H", "4c", 0.362, 0.25, 0.428], ["H", "4c", 0.471, 0.25, 0.828]]}}, "values": {"volume_Å3_per_atom": 12.07, "density_g_per_cm3": 1.93, "formation_energy_eV_per_atom": -0.685, "band_gap_eV": 4.75, "least_direct_gap_eV": 5.47, "magnetic_order": "none"}, "measured": ["Measured at 150 K: a = 5.970 Å, b = 3.602 Å and c = 6.834 Å (Lang et al., Journal of the American Chemical Society, 2010; COD 4103660). The relaxed volume is 1.5% smaller. In the measured cell, the relaxed fractional coordinates put every atom within 0.03 Å of its measured place."], "notes_on_the_results": {"notes": ["Relaxed CaH₂: space group Pnma, 12 atoms in the primitive cell, 12.07 Å³ per atom, 1.93 g/cm³", "Neighbours: Ca has 9 H at 2.25 to 2.65 Å. H1 has 4 Ca (2 at 2.25, 1 at 2.27 and 1 at 2.29 Å). H2 has 5 Ca (1 at 2.37, 2 at 2.51 and 2 at 2.65 Å). The shortest Ca–Ca distance is 3.53 Å.", "Formation energy: −0.685 eV per atom, from fcc Ca (space group Fm-3m) and H₂ molecules.", "Magnetism: no moments.", "r²SCAN had relaxed the crystal to 11.79 Å³ per atom.", "Band gap (B3LYP): 4.75 eV, indirect, from a point near k = (0.33, 0, 0) to a point near k = (0.43, 0.37, 0). The least direct gap is 5.47 eV, at a point near k = (0.18, 0.02, 0.33). On this structure r²SCAN's gap is 3.54 eV, and its least direct gap is 4.22 eV. Here k is in the reciprocal axes of the conventional cell."]}, "run_times": {"this_calculation": ["r²SCAN single point, 4 runs (12 atoms): from 4 s (45 k-points) to 9 s (280 k-points) on 4 vCPUs, summing to 28 s.", "r²SCAN relaxation (12 atoms, 60 k-points, 5 steps): 10 s on 4 vCPUs (AMD EPYC).", "B3LYP relaxation (12 atoms, 45 k-points, 5 steps): 25 s on 16 vCPUs (Intel Xeon).", "r²SCAN single point with band energies, 4 runs (12 atoms, 60 k-points): from 6 s (bands at 35 k-points) to 10 s (bands at 103 k-points) on 4 vCPUs (Intel Xeon), summing to 30 s.", "B3LYP single point with band energies (12 atoms, 32 k-points, bands at 6 k-points): 12 s on 16 vCPUs (Intel Xeon).", "Together these used 14 vCPU-minutes."]}}